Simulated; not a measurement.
{"formula": "Ba5MgAg4", "space_group": "P4/mmm", "property": "orbital make-up of the electronic states", "method": {"name": "r²SCAN, with Löwdin's projections of the states", "program": "our DFT code", "known_error": "In our tests on 61 crystals, our DFT code and VASP agreed within 0.05 eV on a centre and 1 point on a share nine times in ten, but another choice of orbitals often changes a share by 10 to 60% of itself, and typically moves a centre by 0.1 eV, or by 0.3 for an early metal's d and 0.7 for a metal's p."}, "notes": ["Our DFT code projects the states on free atoms' orbitals, made orthogonal by Löwdin's method, and our own script averages over energy, so counts and shares are approximate.", "A shell's centre is the mean energy of the middle 80% of its filled states, over all its element's atoms, and its marks are the means around their 10% and 90% points. Its count includes its share of the bonds, so a formally empty shell has one too.", "Energies are from the Fermi level, and states are counted down to −12 eV, or −17 for Ba 5p. A shell may have gaps between its marks, so its centre is a mean and needn't be a level. Weight in a distant band can pull a mark far out, and the centre too.", "Densities of states are of both spins, and are converged to about 5%, except beside narrow peaks and in dips. Those at the Fermi level are averaged over about 0.1 eV, so beside a steep edge they take in its tail.", "The rest of the states lies in shells that aren't named, such as most elements' outer s, or in no orbital, as between the atoms. Most metals' empty p shells aren't projected on, so their neighbours' counts and shares take in part of that weight.", "The empty d shell of Ba is projected on for the shares, and not for the counts.", "The d shell of Ba is wide enough to take in part of the neighbours' states, so its weight at the Fermi level can be too high.", "These states are calculated without spin–orbit coupling, which would split Ba 5p."], "structure": {"cell": {"a": 4.112, "c": 20.97}, "sites": [["Ba", "1a", 0, 0, 0], ["Ba", "2g", 0, 0, 0.1932], ["Ba", "2g", 0, 0, 0.3853], ["Mg", "1d", 0.5, 0.5, 0.5], ["Ag", "2h", 0.5, 0.5, 0.0966], ["Ag", "2h", 0.5, 0.5, 0.291]], "relaxed_in": "r²SCAN", "starting_structure": "a calculated one from the Alexandria database"}, "values": {"filled_shells": {"Ba 5p": {"electrons_per_atom": 6.0, "centre_eV": -14.37, "lower_mark_eV": -14.7, "upper_mark_eV": -14.1}, "Ag 4d": {"electrons_per_atom": 9.9, "centre_eV": -4.87, "lower_mark_eV": -5.0, "upper_mark_eV": -4.7}}, "states_at_the_fermi_level_per_eV_per_atom": 0.92, "mean_states_per_eV_per_atom_in_ranges_from_the_fermi_level": {"−1.5 to 0 eV": 0.41, "−0.3 to 0 eV": 0.87, "0 to 0.3 eV": 0.97, "0 to 1.5 eV": 0.93}, "shares_at_the_fermi_level_percent": {"Ba 5d": 66, "Ag 4d": 2, "the rest": 32}, "states_at_the_fermi_level_per_eV_per_atom_of_its_element": {"Ba 5d": 1.23, "Ag 4d": 0.035}}, "ground_state": {"method": "r²SCAN", "program": "our DFT code", "energy_above_hull_meV_per_atom": 42, "magnetic_order": "none"}, "notes_on_the_results": {"notes": ["Within 1.5 eV of the Fermi level the density of states, per eV and atom and averaged over about 0.1 eV, is highest (1.37) at +1.20 eV. It stays above half of that from +0.73 to +1.43 eV. Within 1.5 eV of the Fermi level it is lowest (0.062) at the lower end of that range."]}, "run_times": {"this_property": ["Our DFT code, r²SCAN single point with density of states, 2 runs (10 atoms, 243 k-points, 1,024-point k-mesh for the density of states): 28 to 32 s each on 16 vCPUs (AMD EPYC).", "Of these, the runs added for the analysis of the shells (methods run: r²SCAN) used 7.5 vCPU-minutes.", "Of these, the runs added for the analysis of the Fermi level (methods run: r²SCAN) used 8.5 vCPU-minutes.", "A calculation may also rest on runs that weren't added for it."]}}